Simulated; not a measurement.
{"fragment": "Co(cyclo[CCHCHCHCH])Cp", "formula": "CoC10H9", "abbreviations": {"Cp": "cyclopentadienyl, C5H5"}, "face": "CoAl(110)", "about": "Part of a network of reactions for the thermal atomic layer deposition of CoAl on itself. The slab was cut from the crystal at rev-vdW-DF2's lattice (a = 2.839 Å), and is 6.2 Å thick, with its lowest 50% of atoms held and Al and Co outermost. It's the face that NiAl and RhAl have lowest in rev-vdW-DF2, and its surface energy is 5% above that of CoAl's own lowest, (210), at the middle of the film's range of chemical potentials. In rev-vdW-DF2's tests of this slab with Cl, CO and an adatom, a finer k-mesh than the energies' moved an energy of adsorption by up to 0.02 eV (0.8%), a wider cell (where the site was the same) by 0.006 eV (0.3%), and more held layers by 0.04 eV (1.9%), where the percentages are of those energies' mean size. The clean slab has no moment in rev-vdW-DF2, but r²SCAN+rVV10 has a magnetic state that is 41 meV an atom lower, which isn't used.", "method": "Plane-wave PAW DFT. rev-vdW-DF2 made the structures and vibrations, from starts that learned potentials proposed, and r²SCAN+rVV10, optB88-vdW and RPBE are single points on those structures. optB88-vdW is close kin to rev-vdW-DF2, so their agreement shows little, and RPBE has no dispersion, so it binds large fragments too weakly. A star marks what is adsorbed. Each fragment is alone in its cell on a clean face, where a film that grows is crowded and rough. Energies are electronic, with no zero-point energy unless they say so. The slab is Al56Co56, with its lowest 56 atoms held, in a cell of 1.60 nm² by 25 Å, with a dipole correction. Its k-mesh is 2×2 shifted for structures and 2×2 shifted for energies, which are extrapolated from a Gaussian smearing of 0.2 eV. Each energy had a search for lower electronic states. rev-vdW-DF2's also tested for a magnet, and the other methods have spin only where it found one. Free molecules and solids were relaxed in rev-vdW-DF2 too, in cells and meshes of their own, and each method has one cutoff for them and the slab. Atoms count as bonded within 1.22 times the sum of their covalent radii plus 0.1 Å, and hollows of different stacking aren't told apart. Wavenumbers are with the slab held still, so by the reduced mass the stretch of a bond to one of its atoms is too low, by up to about half where that atom is much the lighter.", "search": "The learned potential PET-MAD relaxed 112 starts, which were made by docking it at random sites. It then tried 96 changes to the lowest. Another learned potential relaxed 144 more starts. DFT relaxed 4 of the proposed structures.", "known_errors": ["Against 9 binding energies of H, O and small molecules on Ru, Rh and Ir, derived from measurements, the mean absolute error was 0.33 eV (29% of the mean size) in rev-vdW-DF2, 0.49 (43%) in r²SCAN+rVV10, 0.33 (29%) in optB88-vdW and 0.29 (25%) in RPBE. In rev-vdW-DF2, all of them were too strong. RPBE's error is mostly that of NH₃ and two alkanes, which it binds too weakly or not at all. In rev-vdW-DF2, 7 differences between them of over 0.2 eV (0.61 on average) were 25% off, and 100% had the right sign. So rev-vdW-DF2 missed our pass mark (0.2 eV and 25%, with differences under 50% off and 85% right in sign). Trends between faces are barely tested. No measured case had a halogen, a precursor or a large ligand, or was on Mo or a compound.", "In all 26 whole reactions that were checked against tabulated enthalpies (of metal halides, carbonyls and RuO₄), all four methods put the way from the gaseous precursor to the film too far uphill, by a mean 1.6 to 1.9 eV a molecule (47% to 57% of the mean size). Their spread doesn't show this error, and how it's shared among the steps is unknown.", "A random 75 early fragments were searched again, about three times as hard and from another seed. In rev-vdW-DF2 that found a state over 0.1 eV lower (3% of a mean formation energy) in 6 of them, by at most 0.8 eV. The larger ones among them had had about 50 to 65 starts on PET-MAD, where later ones have 112."], "first_starts_that_became_something_else_on_PET-MAD": {"Co(cyclo[CCHCHCHCH])2* + H*": 13, "Co(cyclo[CCHCHCHCH])(cyclo[CCCHCHCH])* + 2 H*": 11, "Co(cyclo[CCCHCHCH])(Cp)* + H*": 5, "Co(cyclo[CCHCCHCH])(Cp)* + H*": 4, "others": 8}, "formation_energy_eV": {"reaction": "Co(solid) + 10 CH4(g) → Co(cyclo[CCHCHCHCH])(Cp)* + 15.5 H2(g)", "rev-vdW-DF2": 9.97, "optB88-vdW": 10.04, "RPBE": 12.82, "range": "2.85 eV, 26% of their mean size (0.07 eV without RPBE)", "signs": "agree"}, "in_rev-vdW-DF2": {"bonded": "Co to 2 Al and 2 Co; C to 1 Co (×2); C to 1 Al and 1 Co; C to 1 Al", "bonds_to_the_slab_Å": {"Co1–Co(s)": [2.41, 2.48], "Co1–Al(s)": [2.62, 2.89], "C12–Co(s)": [1.95], "C13–Co(s)": [2.12], "C13–Al(s)": [2.43], "C15–Co(s)": [2.13], "C19–Al(s)": [2.38]}, "own_bonds_Å": {"Co1–C2": 2.11, "Co1–C4": 2.09, "C2–C4": 1.43, "Co1–C6": 2.11, "C4–C6": 1.43, "Co1–C8": 2.12, "C6–C8": 1.43, "Co1–C10": 2.12, "C2–C10": 1.42, "C8–C10": 1.43, "Co1–C12": 1.93, "C12–C13": 1.5, "C13–C15": 1.46, "C15–C17": 1.45, "C12–C19": 1.47, "C17–C19": 1.39}, "bader_charge_e": -0.93, "bader_charges_e": {"Co1": 0.24, "C2": -0.1, "C4": -0.08, "C6": -0.1, "C8": -0.11, "C10": -0.12, "C12": -0.33, "C13": -0.31, "C15": -0.15, "C17": -0.08, "C19": -0.25}, "work_function_eV": {"clean": 5.01, "with_it": 4.29}, "d_band_centre_of_the_bonded_atoms_when_clean_eV": -0.72, "moment_of_the_cell_μB": 1.71, "largest_move_of_a_slab_atom_Å": 0.19, "wavenumbers_cm-1": "44 46 75 105 119 133 163 207 229 274 285 329 334 359 385 562 566 569 622 746 751 784 789 796 808 809 813 832 863 882 895 904 954 988 989 1001 1028 1042 1044 1074 1090 1110 1195 1245 1272 1332 1335 1341 1401 1406 1412 2926 3084 3089 3105 3112 3130 3138 3145 3150", "poses_and_their_eV_above_it_on_the_structures_mesh": [["Co to 2 Al and 2 Co; C to 1 Co (×2); C to 1 Al and 1 Co; C to 1 Al", 0.0], ["Co to 1 Al and 2 Co; C to 1 Al; C to 1 Co (×2); C to 1 Al and 1 Co (×2)", 0.02], ["Co to 2 Al and 2 Co; C to 1 Al and 1 Co (×2); C to 1 Al; C to 1 Co (×2)", 0.15]], "structure_Å": "Co1 0.00 0.00 1.89; C2 -0.71 1.01 3.60; H3 -1.73 1.35 3.75; C4 -0.18 -0.27 3.95; H5 -0.74 -1.08 4.41; C6 1.20 -0.31 3.59; H7 1.88 -1.16 3.72; C8 1.53 0.94 3.00; H9 2.51 1.25 2.65; C10 0.35 1.76 3.01; H11 0.28 2.78 2.66; C12 -1.19 -1.51 1.74; C13 -2.68 -1.48 1.73; H14 -3.19 -0.58 2.11; C15 -3.18 -2.80 2.08; H16 -4.17 -2.99 2.49; C17 -2.03 -3.58 2.49; H18 -2.07 -4.60 2.86; C19 -0.86 -2.85 2.27; H20 0.15 -3.20 2.50; Al(s) -1.05 1.57 0.08; Al(s) 1.35 -1.73 0.01; Co(s) 1.26 0.71 -0.13; Co(s) -1.00 -0.92 -0.11; Al(s) -3.40 -0.03 -0.08; Co(s) -3.34 -2.49 -0.02; Al(s) -0.94 -3.43 -0.04"}, "doubts": ["Some of these results are doubtful; see the notes after them."], "notes_on_the_results": {"doubts": ["It has a moment, but r²SCAN+rVV10 would make the whole slab a magnet. So that method ran without spin, and its energy includes rev-vdW-DF2's change with spin, of -0.06 eV.", "It has a moment in RPBE that differs from rev-vdW-DF2's by over 2 μB, so that energy may include the slab's own magnetism.", "It has a ring that lies on the slab, and holds its Co by only one carbon, so it's well on the way to splitting.", "The solid metal has r²SCAN+rVV10's own change with spin, which is larger than rev-vdW-DF2's. So no energy against it is given in that method where the surface takes rev-vdW-DF2's."]}, "run_times": ["a search for a fragment's poses with the learned potential PET-MAD (132 atoms): 1,351 s on 16 vCPUs (AMD EPYC).", "relaxations with a learned potential, and not DFT (132 atoms): 32 s on one shared H100.", "rev-vdW-DF2 relaxation of a slab, 5 runs (112 to 132 atoms): 90 to 1,835 s each on 16 vCPUs (AMD EPYC, Intel Xeon).", "rev-vdW-DF2 single point on a slab, with a search for lower electronic states, 5 runs (112 to 132 atoms): 39 to 1,949 s each on 16 vCPUs (AMD EPYC).", "r²SCAN+rVV10 single point on a slab, with a search for lower electronic states, 2 runs (112 to 132 atoms): 215 to 229 s each on 16 vCPUs (AMD EPYC).", "optB88-vdW single point on a slab, with a search for lower electronic states, 2 runs (112 to 132 atoms): 59 to 2,695 s each on 16 vCPUs (AMD EPYC, Intel Xeon).", "RPBE single point on a slab, with a search for lower electronic states, 2 runs (112 to 132 atoms): 37 to 1,480 s each on 16 vCPUs (AMD EPYC, Intel Xeon).", "rev-vdW-DF2 force constants of an adsorbate by finite differences in the DFT code, 4 runs (132 atoms): 1,571 to 2,725 s each on 16 vCPUs (AMD EPYC, Intel Xeon)."]}